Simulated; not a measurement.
{"material": "amorphous SiO₂/largely crystalline HfO₂ with an oxide layer of 50% Mg and 50% Y", "family": "dipole layers between amorphous silica and largely crystalline hafnia", "design": {"dopant": "Mg", "codopant": "Y", "share": 50}, "added_cations_1e14_per_cm2": {"Mg": 3.63, "Y": 3.63}, "method": "Learned potentials made this structure. NEP89 quenched the two films, and PET-MAD relaxed them, and then, with every mass set to 25 u, melted the middle of the stack at 5000 K, held it at 3200 K for 4.5 ps, cooled it to 1400 K in 9 ps and then to 100 K, and relaxed it. r²SCAN at 500 eV (PAW, Γ point, dipole correction) then relaxed it for up to 12 steps, towards 0.12 eV/Å. Atoms tagged 0 stayed where the potentials put them, and those tagged 2 moved as one body. The undoped stacks' and crystalline oxides' values were calculated beforehand in the DFT code, with the same PAW files. A threshold shift is the vacuum step of a blank, which is the same stack with a layer of HfO₂, less this stack's.", "check_against_measurements": "This method missed its check: for six elements, differences between mean shifts were 0.32 V off, where 0.25 was allowed and predicting no change gives 0.44. That supports a large change's direction, and not its size. The other quantities are unchecked. Measured with Y alone, in other stacks: −0.14 V for 0.1 nm of its oxide, and −0.22 V for 0.7 nm (Zheng et al., IEEE Transactions on Electron Devices, 2022).", "limits": "There is no silicon channel, gate metal or fixed charge, and the layer was put at the interface by hand. The potentials have no explicit long-range electrostatics. PET-MAD's energies favour large dipoles more than r²SCAN's do, so it probably exaggerates differences between layers. The slab's free faces can set its gap. The melt's height is fixed by an assumed volume for each oxide, which the added thickness mostly repeats.", "note": "This is one small glass. Its step scatters from glass to glass by 0.6 to 1.2 V, depending on the layer, so only the mean of many is a prediction. A state's shares are as the DFT code divides it among the atoms, and another division would give other shares.", "zero_of_the_shifts": "The blank only adds HfO₂ to HfO₂, which should shift nothing, yet its vacuum step lies 0.26 ± 0.05 V from that of the stack with no layer, for an unknown cause. So the zero of these shifts is unsure by about that much, and those from the blank were mostly more negative than the measured ones.", "threshold_shift_of_all_cells_V": {"mean": -0.422, "standard_error": 0.072, "cells": 128, "mean_from_the_stack_with_no_layer": -0.158}, "r2SCAN": {"vacuum_step_hafnia_less_silica_eV": -0.038, "slab_gap_eV": 4.116, "highest_filled_state_shares": {"O": 0.96, "Si": 0.0, "Hf": 0.04, "Mg": 0.0, "Y": 0.0}, "lowest_empty_state_shares": {"O": 0.68, "Si": 0.17, "Hf": 0.05, "Mg": 0.03, "Y": 0.07}, "threshold_shift_V": -0.978, "largest_force_left_eV_per_angstrom": 0.28, "dopants": {"Mg": {"effective_coordination_number": 4.24, "oxygen_bond_angstrom": 2.007, "share_of_its_oxygens_on_Si": 0.47, "share_of_its_oxygens_on_Hf": 0.76}, "Y": {"effective_coordination_number": 5.14, "oxygen_bond_angstrom": 2.271, "share_of_its_oxygens_on_Si": 0.29, "share_of_its_oxygens_on_Hf": 0.81}}, "Si_O_Si_bridges": 43, "oxygens_on_one_Si": 10, "O_O_bonds": 0}, "structure_from_the_learned_potentials": {"cell_angstrom": [10.5, 10.5, 29.0], "elements": "O Si O O O Si Si Si Si O O Si O O O O Si O O O O O O Si O Si O O O O O Si O O O O Si O O Si O O Si O Si Si O O O Si Si Si Si O Si Si O Si O O O Si Si O O O O O O O O O O Hf O O O Hf Hf Hf O O O Hf O O O O Hf Hf Hf Hf O Hf Hf O O O O O Hf Hf O O O Hf Hf Hf O O O O O O O Hf O O O O O O O Hf O O Hf Hf Hf O O Hf O O O O Hf O O O O O O Hf O Mg O Y Mg Mg O O O Y O O Y Mg O O O Y", "tags": "100111011111110000011000110101110111101010111000010100011101000001110001222211122121211111112122112221212221222211121112211212122111221122112212111111111111111111", "positions_angstrom": [[3.977, 2.598, 10.716], [4.524, 10.298, 6.063], [1.972, 4.996, 6.609], [3.336, 10.15, 10.292], [10.213, 1.619, 11.422], [3.743, 6.412, 11.953], [3.104, 3.962, 7.179], [10.279, 5.951, 12.178], [6.519, 9.931, 12.564], [1.148, 8.828, 9.987], [9.118, 6.547, 13.06], [2.26, 9.181, 11.081], [1.511, 3.265, 10.26], [5.534, 3.083, 12.668], [4.598, 0.019, 7.701], [3.506, 0.895, 5.4], [0.924, 6.164, 7.074], [7.426, 4.479, 6.456], [9.435, 8.549, 8.773], [10.139, 4.367, 11.74], [5.602, 0.551, 11.82], [1.912, 10.171, 7.005], [0.801, 6.593, 8.644], [9.848, 1.529, 6.407], [1.178, 6.129, 12.992], [7.415, 5.253, 14.95], [3.828, 8.836, 5.839], [7.104, 4.619, 11.05], [4.62, 3.964, 6.512], [5.09, 6.621, 11.121], [2.935, 7.836, 11.774], [0.092, 7.703, 9.557], [3.237, 8.404, 8.358], [7.817, 2.316, 11.748], [5.47, 6.513, 19.318], [1.529, 9.927, 12.264], [4.607, 1.865, 12.091], [7.57, 10.186, 7.656], [7.599, 4.344, 13.604], [2.565, 8.672, 6.883], [5.08, 7.337, 16.379], [9.697, 3.078, 6.814], [7.027, 3.609, 12.296], [6.705, 8.519, 11.728], [6.121, 7.668, 10.441], [2.15, 1.126, 6.283], [9.974, 0.565, 7.72], [9.91, 5.659, 6.69], [6.497, 2.114, 7.043], [3.036, 3.846, 10.158], [7.138, 0.727, 6.473], [8.705, 1.034, 11.395], [8.919, 4.444, 7.162], [8.658, 4.427, 8.781], [4.135, 9.626, 8.986], [7.263, 5.013, 9.508], [5.465, 8.824, 9.521], [0.534, 3.02, 11.56], [6.092, 4.233, 8.658], [3.597, 1.338, 13.232], [2.488, 2.455, 7.179], [8.942, 10.105, 8.539], [6.124, 3.7, 7.115], [1.508, 7.546, 6.4], [8.492, 1.073, 5.628], [7.095, 6.668, 9.562], [8.568, 0.287, 9.971], [10.131, 6.885, 10.84], [3.309, 4.565, 8.644], [6.03, 0.002, 5.527], [0.724, 1.404, 5.55], [3.085, 5.037, 11.307], [3.676, 2.873, 21.782], [5.426, 3.99, 22.063], [0.179, 5.4, 21.582], [5.419, 5.36, 23.532], [3.4, 9.554, 17.704], [4.893, 8.107, 18.246], [7.235, 5.307, 19.353], [7.179, 1.407, 23.173], [7.176, 0.15, 21.591], [1.388, 2.786, 12.919], [1.925, 0.11, 23.545], [0.222, 3.421, 19.411], [7.173, 8.124, 21.774], [1.159, 1.466, 15.706], [1.935, 9.588, 19.979], [2.224, 1.712, 18.684], [9.876, 0.11, 16.1], [3.517, 0.348, 19.372], [1.695, 7.993, 17.258], [2.208, 2.786, 16.745], [3.664, 5.4, 21.582], [1.66, 0.712, 13.784], [8.929, 3.988, 22.066], [8.922, 5.363, 23.533], [0.464, 9.721, 17.575], [9.85, 1.653, 19.276], [8.931, 0.111, 23.543], [5.426, 0.111, 23.546], [5.423, 9.241, 22.073], [3.697, 5.364, 19.457], [3.673, 0.149, 21.589], [6.067, 9.591, 17.311], [0.178, 2.873, 21.784], [3.669, 6.652, 23.167], [1.926, 3.991, 22.07], [0.118, 10.378, 19.482], [0.178, 0.151, 21.585], [0.172, 8.125, 21.777], [5.43, 2.553, 23.593], [1.918, 7.804, 23.597], [7.916, 6.724, 18.141], [0.276, 6.813, 17.848], [3.848, 6.034, 13.535], [3.677, 1.404, 23.173], [3.048, 7.102, 18.581], [8.564, 8.979, 16.066], [5.285, 9.334, 19.892], [1.929, 2.553, 23.6], [5.424, 7.801, 23.595], [8.601, 1.436, 16.616], [4.018, 1.816, 16.456], [7.171, 6.654, 23.162], [0.165, 7.828, 15.312], [7.169, 5.399, 21.578], [4.083, 5.634, 15.656], [8.924, 9.241, 22.069], [0.178, 1.402, 23.173], [9.02, 4.308, 19.95], [7.527, 6.897, 14.972], [9.23, 6.908, 16.645], [7.18, 2.874, 21.779], [8.919, 7.803, 23.594], [5.274, 1.341, 19.074], [2.02, 4.207, 19.946], [1.922, 9.241, 22.07], [3.672, 8.124, 21.783], [7.349, 3.853, 17.999], [3.766, 4.513, 17.565], [1.923, 5.361, 23.544], [8.927, 2.554, 23.6], [8.924, 9.476, 19.885], [0.172, 6.655, 23.167], [8.133, 10.414, 12.49], [6.664, 8.43, 15.812], [2.563, 9.654, 14.774], [9.03, 8.477, 13.848], [2.224, 4.513, 13.447], [8.921, 3.309, 16.918], [8.757, 4.981, 15.883], [5.355, 4.116, 19.85], [2.702, 4.116, 15.272], [7.026, 0.006, 19.185], [0.381, 3.593, 17.471], [6.174, 9.624, 14.128], [4.355, 10.347, 15.719], [1.826, 7.719, 14.169], [10.24, 10.429, 14.157], [5.968, 4.782, 15.57], [2.574, 6.963, 15.823], [5.423, 3.031, 17.757]]}, "structure_after_r2SCAN": {"cell_angstrom": [10.5, 10.5, 29.0], "elements": "O Si O O O Si Si Si Si O O Si O O O O Si O O O O O O Si O Si O O O O O Si O O O O Si O O Si O O Si O Si Si O O O Si Si Si Si O Si Si O Si O O O Si Si O O O O O O O O O O Hf O O O Hf Hf Hf O O O Hf O O O O Hf Hf Hf Hf O Hf Hf O O O O O Hf Hf O O O Hf Hf Hf O O O O O O O Hf O O O O O O O Hf O O Hf Hf Hf O O Hf O O O O Hf O O O O O O Hf O Mg O Y Mg Mg O O O Y O O Y Mg O O O Y", "tags": "100111011111110000011000110101110111101010111000010100011101000001110001222211122121211111112122112221212221222211121112211212122111221122112212111111111111111111", "positions_angstrom": [[4.026, 2.531, 10.591], [4.524, 10.298, 6.063], [1.972, 4.996, 6.609], [3.303, 10.18, 10.26], [10.354, 1.578, 11.318], [3.825, 6.447, 11.724], [3.104, 3.962, 7.179], [10.226, 5.862, 12.051], [6.595, 10.032, 12.374], [1.016, 8.979, 10.045], [8.983, 6.355, 12.874], [2.29, 9.119, 11.022], [1.572, 3.272, 10.132], [5.613, 3.051, 12.549], [4.598, 0.019, 7.701], [3.506, 0.895, 5.4], [0.924, 6.164, 7.074], [7.426, 4.479, 6.456], [9.435, 8.549, 8.773], [10.141, 4.297, 11.553], [5.695, 0.589, 11.537], [1.912, 10.171, 7.005], [0.801, 6.593, 8.644], [9.848, 1.529, 6.407], [1.168, 6.077, 12.748], [7.536, 5.56, 14.744], [3.828, 8.836, 5.839], [7.131, 4.678, 11.022], [4.62, 3.964, 6.512], [5.269, 6.625, 11.079], [2.94, 7.639, 11.108], [0.105, 7.738, 9.546], [3.237, 8.404, 8.358], [7.974, 2.418, 11.697], [5.743, 7.274, 19.101], [1.895, 9.51, 12.524], [4.696, 1.848, 11.947], [7.57, 10.186, 7.656], [7.574, 4.351, 13.605], [2.565, 8.672, 6.883], [5.148, 7.939, 16.172], [9.697, 3.078, 6.814], [7.095, 3.654, 12.257], [6.874, 8.589, 11.589], [6.226, 7.696, 10.355], [2.15, 1.126, 6.283], [9.974, 0.565, 7.72], [9.91, 5.659, 6.69], [6.497, 2.114, 7.043], [3.105, 3.803, 10.107], [7.138, 0.727, 6.473], [8.802, 1.114, 11.325], [8.919, 4.444, 7.162], [8.658, 4.427, 8.781], [4.135, 9.626, 8.986], [7.276, 5.034, 9.481], [5.471, 8.83, 9.493], [0.624, 3.016, 11.437], [6.092, 4.233, 8.658], [3.751, 1.291, 13.134], [2.488, 2.455, 7.179], [8.942, 10.105, 8.539], [6.124, 3.7, 7.115], [1.508, 7.546, 6.4], [8.492, 1.073, 5.628], [7.159, 6.691, 9.443], [8.576, 0.348, 9.925], [10.083, 6.939, 10.807], [3.309, 4.565, 8.644], [6.03, 0.002, 5.527], [0.724, 1.404, 5.55], [3.278, 4.941, 11.29], [3.947, 3.742, 21.429], [5.698, 4.858, 21.71], [0.451, 6.268, 21.229], [5.691, 6.229, 23.179], [3.716, 10.291, 17.488], [5.191, 8.848, 18.048], [7.442, 5.951, 19.022], [7.45, 2.275, 22.82], [7.448, 1.019, 21.238], [1.558, 2.847, 12.744], [2.196, 0.979, 23.192], [0.48, 4.268, 19.096], [7.445, 8.992, 21.421], [1.133, 1.973, 15.395], [2.176, 10.381, 19.631], [2.292, 2.362, 18.422], [9.834, 0.453, 15.832], [3.802, 1.117, 19.081], [2.09, 8.832, 16.972], [2.254, 3.226, 16.427], [3.936, 6.269, 21.229], [1.726, 0.822, 13.743], [9.201, 4.857, 21.713], [9.194, 6.232, 23.18], [0.622, 10.401, 17.25], [10.018, 2.538, 18.904], [9.203, 0.98, 23.19], [5.698, 0.98, 23.193], [5.695, 10.11, 21.72], [3.953, 6.14, 19.15], [3.944, 1.018, 21.236], [6.355, 10.188, 16.961], [0.45, 3.742, 21.431], [3.941, 7.52, 22.814], [2.198, 4.86, 21.717], [0.409, 11.278, 19.116], [0.449, 1.02, 21.232], [0.444, 8.994, 21.424], [5.701, 3.422, 23.24], [2.19, 8.673, 23.244], [8.034, 7.251, 17.666], [0.556, 7.652, 17.447], [3.795, 6.438, 13.337], [3.949, 2.273, 22.82], [3.312, 7.892, 18.334], [8.776, 9.243, 15.742], [5.56, 10.181, 19.567], [2.2, 3.422, 23.247], [5.696, 8.67, 23.242], [8.599, 1.74, 16.602], [4.121, 2.369, 16.186], [7.443, 7.523, 22.809], [0.062, 7.81, 14.626], [7.44, 6.268, 21.225], [4.155, 6.228, 15.481], [9.196, 10.11, 21.716], [0.45, 2.271, 22.82], [9.295, 5.181, 19.59], [7.538, 7.206, 14.635], [9.539, 7.27, 16.323], [7.452, 3.743, 21.426], [9.191, 8.672, 23.241], [5.498, 2.105, 18.673], [2.286, 5.003, 19.608], [2.194, 10.11, 21.717], [3.943, 8.993, 21.43], [7.557, 4.336, 17.817], [3.943, 5.254, 17.295], [2.194, 6.23, 23.191], [9.199, 3.423, 23.247], [9.208, 10.372, 19.517], [0.444, 7.524, 22.814], [8.202, 10.509, 12.391], [6.852, 8.757, 15.635], [2.558, 10.149, 15.127], [8.991, 8.446, 13.428], [2.356, 4.611, 13.253], [9.118, 3.666, 16.845], [8.876, 5.317, 15.663], [5.582, 4.877, 19.503], [2.837, 4.587, 15.075], [7.353, 0.898, 18.736], [0.58, 4.3, 17.14], [6.194, 9.842, 13.915], [4.613, 10.912, 15.466], [1.791, 7.701, 13.796], [10.338, 10.685, 13.913], [6.046, 5.244, 15.422], [2.619, 7.503, 15.573], [5.58, 3.776, 17.336]]}, "run_times": ["melt and quench of 2 cells with the learned potential PET-MAD, 64 runs (162 atoms): 3,751 to 5,517 s each on 4 vCPUs (AMD EPYC).", "r²SCAN relaxation, 128 runs (162 atoms): 134 to 1,151 s each on 16 vCPUs (AMD EPYC, Intel Xeon).", "HSE06 single point, 4 runs (162 atoms): 426 to 586 s each on 16 vCPUs (AMD EPYC)."]}